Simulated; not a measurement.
{"step": "Rh(acac)(cod)* → Rh(acac)* + cod*", "covered_by": "H*, 20 in the cell, or 11.2 a nm²", "abbreviations": {"acac": "acetylacetonate, C5H7O2", "cod": "1,5-cyclooctadiene, C8H12"}, "face": "Rh(211)", "about": "Part of a network of reactions for the thermal atomic layer deposition of Rh on itself. The slab was cut from the crystal at rev-vdW-DF2's lattice (a = 3.811 Å), and is 8.4 Å thick, with its lowest 50% of atoms held. It has (111) terraces three atoms wide, between (100) steps. In rev-vdW-DF2's tests of this slab with Cl, CO and an adatom, a finer k-mesh than the energies' moved an energy of adsorption by up to 0.02 eV (1.3%), a wider cell (where the site was the same) by 0.006 eV (0.4%), and more held layers by 0.03 eV (1.7%), where the percentages are of those energies' mean size. The clean slab has no moment in rev-vdW-DF2, but r²SCAN+rVV10 has a magnetic state that is 2 meV an atom lower, which isn't used.", "method": "Plane-wave PAW DFT in our DFT code. rev-vdW-DF2 made the structures and vibrations, from starts that learned potentials proposed, and r²SCAN+rVV10, optB88-vdW and RPBE are single points on those structures. optB88-vdW is close kin to rev-vdW-DF2, so their agreement shows little. RPBE has no dispersion, so it binds large fragments too weakly, to the slab and to each other. A star marks what is adsorbed. Energies are electronic, with no zero-point energy unless they say so. PET-MAD ran with D3 dispersion. The slab is Rh120, with its lowest 60 atoms held, in a cell of 1.78 nm² by 27.5 Å, with a dipole correction. Its k-mesh is 2×2 shifted for structures and 2×2 shifted for energies, which are extrapolated from a Gaussian smearing of 0.2 eV. Each energy had a search for lower electronic states. rev-vdW-DF2's also tested for a magnet, and the other methods have spin only where it found one. In a bond or a structure the slab's atoms are marked (s) and the layer's (l), and z is from the slab's highest atom under the layer alone. Atoms count as bonded within 1.22 times the sum of their covalent radii plus 0.1 Å, and hollows of different stacking aren't told apart. Wavenumbers are with the slab held still, so by the reduced mass the stretch of a bond to one of its atoms is too low, by up to about half where that atom is much the lighter. The layer is held still too, so the stretch of a heavy atom's bond to one of its light atoms can be several times too low. The layer's copies are spectators, and whatever the equation names is added to them. Every structure has that same count, which stay whole on the slab but are arranged anew, and its energy is taken against the layer alone, as its own search arranged it, which needn't be the lowest way. What is added can squeeze the spectators into the rest of a small cell, which can cost more than on a wide face at this coverage. Only a metal atom that is added, bare or in a complex, may bond to spectators, and not if one of its ligands is their like. Any other bond to one counts as another species, and so as another step. Whether such a layer would form, or last at a process's temperature, isn't tested here. Each reactant and product is at its lowest found, in a cell of its own with the whole layer. But Rh(acac)(cod)* was sought by landing the free molecule, so a lower form may lie behind a barrier. A path may pass through such a form, and the values still count from the given one.", "the_layer_alone_in_rev-vdW-DF2": {"copies_by_their_bonds": {"H to 2 Rh": 10, "H to 3 Rh": 10}}, "search": "The learned potential PET-MAD began 64 scans, tried tops in 96 further arrangements of the spectators, and refined the lowest. A further search put DFT's top on the clean face among the spectators. DFT tried only the lowest few paths, and a lower one may exist. Moves between sites, of the spectators too, are taken to be faster than the step.", "known_errors": ["Against 15 barriers of small molecules on Ru, Rh, Ir and NiAl, derived from measurements (three are those of functionals that match molecular beams, one of them RPBE), the mean absolute error was 0.41 eV (46% of the mean size) in rev-vdW-DF2, 0.50 (55%) in r²SCAN+rVV10, 0.35 (39%) in optB88-vdW and 0.16 (18%) in RPBE. On average rev-vdW-DF2 put the 7 from the gas 0.56 eV (77%) too low, the 5 splittings on the surface 0.29 eV (31%) too low and the 3 recombinations 0.28 eV (22%) too high. In rev-vdW-DF2, 29 differences between them of over 0.2 eV (0.87 on average) were 58% off, and 86% had the right sign. So rev-vdW-DF2 missed our pass mark (0.2 eV and 25%, with differences under 50% off and 85% right in sign). RPBE met it. Trends between faces are barely tested. No measured case had a halogen, a precursor or a large ligand, or was on Mo or a silicide.", "In all 26 whole reactions that were checked against tabulated enthalpies (of metal halides, carbonyls and RuO₄), all four methods put the way from the gaseous precursor to the film too far uphill, by a mean 1.6 to 1.9 eV a molecule (47% to 57% of the mean size). Their spread doesn't show this error, and how it's shared among the steps is unknown.", "That check is of clean faces. Among spectators only two values were checked, water's binding among O on Ru and CO's barrier to burning among O on Rh (with 0.44 of a layer, against the measured 0.5), and the mean absolute error was 0.18 eV (20% of the mean size) in rev-vdW-DF2, 0.33 (37%) in r²SCAN+rVV10, 0.18 (21%) in optB88-vdW and 0.27 (30%) in RPBE. These are too few for a pass.", "A lower arrangement may exist. A fragment that is no step's reactant has seldom had such a start.", "Of 161 random states and tops on covered faces, a search twice as long from another seed found one lower by over 0.1 eV for 29 (18%), by 1.12 eV at most, and only a higher one for 25. It found one for 1 of the 2 that had none.", "In 14 random cases with no spin in the narrower cells, VASP's r²SCAN+rVV10 gave the saddles' heights over their two ends within 0.008 eV of this program's on average (1.0% of their mean size), and 0.04 eV at worst."], "outcome": "On the lowest proposed path DFT couldn't converge this step's saddle, so the barrier is only an estimate, which may be too high or too low. The top is no stationary point: DFT relaxed it with its reacting coordinates held where PET-MAD's path was highest, and with springs on any other bond within the adsorbate that was about to part. An earlier saddle, 0.16 eV lower in rev-vdW-DF2, changes how the reactants are bound, and this top is from a further search that began beyond it. Its distances from the slab were held too, as a first relaxation slid away from that point or was otherwise unsound. ", "top_above_the_reactants_eV": {"clean": {"rev-vdW-DF2": 0.58, "r²SCAN+rVV10": 0.65, "optB88-vdW": 0.45, "RPBE": 0.35}}, "top_above_the_free_molecule_eV": {"clean": {"rev-vdW-DF2": -2.93, "r²SCAN+rVV10": -3.6, "optB88-vdW": -3.0, "RPBE": 0.19}}, "entrance": "PET-MAD pressed the molecule through the layer onto the slab and lifted it off in several ways, and DFT relaxed only the highest point of the lowest one or two, with the height of its centre held and springs that keep its bonds from stretching far, which can raise it. A point whose layer then moved by over 0.8 Å is passed over, so the easiest way in may be lower. It lay 3.5 Å from the slab, and at -0.54 eV against the free molecule in rev-vdW-DF2. So no clear barrier over the gas was seen, but the potential may hide one further in.", "in_rev-vdW-DF2": {"apart": {"Rh(acac)(cod)*": "Rh to 5 Rh; C to 1 Rh (×3); O to 1 Rh (×2); C to 2 Rh; H to 1 Rh"}, "at_the_top": {"bonds_to_the_slab_Å": {"Rh1–Rh(s)": [2.56, 2.57, 2.67], "C6–Rh(s)": [2.16], "O7–Rh(s)": [2.18], "C8–Rh(s)": [2.21], "C26–Rh(s)": [2.26, 2.31], "H27–Rh(s)": [1.9], "C28–Rh(s)": [2.12]}, "own_bonds_Å": {"C2–C6": 1.51, "Rh1–O7": 2.2, "C6–O7": 1.34, "C6–C8": 1.45, "C8–C10": 1.45, "C10–C11": 1.5, "Rh1–O15": 2.09, "C10–O15": 1.26, "Rh1–C16": 2.48, "C16–C18": 1.37, "C18–C20": 1.5, "C20–C23": 1.53, "C23–C26": 1.52, "C26–H27": 1.14, "C26–C28": 1.43, "C28–C30": 1.51, "C16–C33": 1.51, "C30–C33": 1.53}, "bader_charge_e": -0.01, "bader_charges_e": {"Rh1": 0.47, "C2": 0.03, "C6": 0.56, "O7": -1.03, "C8": -0.1, "C10": 0.82, "C11": 0.0, "O15": -1.07, "C16": -0.07, "C18": -0.05, "C20": 0.04, "C23": 0.05, "C26": -0.18, "C28": -0.08, "C30": 0.05, "C33": 0.06}, "work_function_eV": {"the_layer_alone": 5.7, "with_it": 4.35}, "wavenumbers_cm-1": "34 67 71 76 82 102 112 138 143 157 166 173 186 212 226 236 239 242 260 266 277 302 306 313 336 383 391 406 445 501 529 540 593 628 637 665 695 738 782 790 826 838 854 861 890 902 947 967 983 987 992 996 997 1004 1030 1073 1108 1146 1154 1170 1181 1190 1217 1245 1261 1265 1289 1309 1314 1337 1346 1351 1352 1375 1385 1388 1395 1407 1415 1420 1422 1425 1429 1452 1485 1567 2472 2825 2885 2907 2916 2926 2939 2942 2950 2966 2971 2991 2996 3009 3023 3033 3044 3044 3055", "to_the_nearest_spectators_Å": ["Rh1–H(l) 1.58", "H27–H(l) 2.05", "H21–H(l) 2.21"]}}, "notes": ["In RPBE the reactant lies above the free molecule at this structure, so barriers and rates from that state mean little there."], "run_times": ["a search for a fragment's layers with the learned potential PET-MAD (162 atoms): 3,652 s on 16 vCPUs (AMD EPYC).", "anneals by molecular dynamics, and relaxations with a learned potential, and not DFT (140 atoms): 106 s on one shared H100.", "relaxations with a learned potential, and not DFT (140 atoms): 1 s on one shared H100.", "rev-vdW-DF2 relaxation of a slab in our DFT code, 4 runs (140 atoms): 114 to 231 s each on 16 vCPUs (AMD EPYC).", "rev-vdW-DF2 single point on a slab in our DFT code, with a search for lower electronic states, 4 runs (140 to 175 atoms): 77 to 1,601 s each on 16 vCPUs (AMD EPYC, Intel Xeon).", "a search for a fragment's poses with the learned potential PET-MAD (155 atoms): 2,779 s on 16 vCPUs (AMD EPYC).", "a search for a step's saddles with the learned potential PET-MAD, 4 runs (155 to 175 atoms): 2,066 to 10,676 s each on 16 vCPUs (AMD EPYC, Intel Xeon).", "a search for a fragment's poses among spectators with the learned potential PET-MAD (175 atoms): 2,094 s on 16 vCPUs (AMD EPYC).", "rev-vdW-DF2 search for a saddle and its ends in our DFT code, with the learned potential PET-MAD choosing the steps, 2 runs (175 atoms): 3,267 to 18,058 s each on 16 vCPUs (AMD EPYC).", "r²SCAN+rVV10 single point on a slab in our DFT code, with a search for lower electronic states, 2 runs (140 to 175 atoms): 224 to 436 s each on 16 vCPUs (AMD EPYC).", "optB88-vdW single point on a slab in our DFT code, with a search for lower electronic states, 2 runs (140 to 175 atoms): 86 to 312 s each on 16 vCPUs (AMD EPYC, Intel Xeon).", "RPBE single point on a slab in our DFT code, with a search for lower electronic states, 2 runs (140 to 175 atoms): 63 to 88 s each on 16 vCPUs (AMD EPYC).", "rev-vdW-DF2 relaxation of a held top in our DFT code, with the learned potential PET-MAD choosing the steps (175 atoms): 802 s on 16 vCPUs (AMD EPYC).", "rev-vdW-DF2 force constants of an adsorbate by finite differences in our DFT code, 6 runs (175 atoms): 2,228 to 9,051 s each on 16 vCPUs (AMD EPYC, Intel Xeon)."]}